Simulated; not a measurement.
{"formula": "MgIn2S4", "space_group": "Imma", "property": "relaxed structure and ground state", "method": {"name": "PBE", "program": "dft", "in_general": "The crystal is relaxed with density functional theory in a plane-wave PAW code, using PBE, a GGA functional, with spin. DFT starts from a learned potential's guess (PET-MAD or PET-OMat) where that lies near the starting structure, and from the starting structure too where the guess goes far. A few collinear magnetic orders are tried wherever a moment survives, and the relaxation keeps the starting symmetry unless such an order lowers it. All this is at 0 K, for perfectly ordered crystals, without zero-point energy, spin–orbit coupling, a Hubbard U or long-range dispersion forces.", "caveats": ["The real crystal is a cubic spinel that is mostly inverse, with Mg and In mixed on the octahedral sites. This is an ordered model of the wholly inverse one, in Imma, whose a and b axes lie at 45° to the cube's."]}, "values": {"volume_Å3_per_atom": 22.81, "density_g_per_cm3": 3.97, "formation_energy_eV_per_atom": -0.826, "band_gap_eV": 0.89, "least_direct_gap_eV": 0.89, "magnetic_order": "none"}, "structure": {"cell": {"a": 7.721, "b": 7.648, "c": 10.818}, "sites": [["Mg", "4a", 0, 0, 0], ["In", "4c", 0.25, 0.25, 0.25], ["In", "4e", 0, 0.25, 0.6152], ["S", "8h", 0, 0.0123, 0.2409], ["S", "8i", 0.2271, 0.25, 0.0083]], "relaxed_in": "PBE", "starting_structure": "a guess, made by putting its elements into the structure of NiFe2O4 from the Materials Project", "before_relaxation": {"space_group": "Imma", "cell": {"a": 7.584, "b": 7.587, "c": 10.657}, "sites": [["Mg", "4a", 0, 0, 0], ["In", "4c", 0.25, 0.25, 0.25], ["In", "4e", 0, 0.25, 0.6225], ["S", "8h", 0, 0.0135, 0.2477], ["S", "8i", 0.2404, 0.25, 0.0084]]}}, "notes_on_the_results": {"notes": ["Relaxed MgIn₂S₄: space group Imma, 14 atoms in the primitive cell, 22.81 Å³ per atom, 3.97 g/cm³", "Neighbours: Mg has 6 S (4 at 2.60 and 2 at 2.61 Å) [MgS₆ octahedron, angles 85 to 95°]. In1 has 6 S (2 at 2.62 and 4 at 2.65 Å) [InS₆ octahedron, angles 85 to 95°]. In2 has 4 S (2 at 2.50 and 2 at 2.54 Å) [InS₄ tetrahedron, angles 104 to 115°]. S1 has 3 In (1 at 2.54 and 2 at 2.65 Å) and 1 Mg at 2.61 Å. S2 has 2 In at 2.50 and 2.62 Å and 2 Mg at 2.60 Å. The shortest Mg–Mg distance is 3.82 Å, Mg–In 3.83 Å and In–In 3.86 Å.", "Formation energy: −0.826 eV per atom, from hcp Mg (space group P6_3/mmc), tetragonal In (space group I4/mmm) and orthorhombic S₈ (space group Fddd).", "Magnetism: no moments survive from a start with parallel spins.", "Band gap (PBE): 0.89 eV, direct, at Γ."]}, "run_times": {"this_calculation": ["The learned potential PET-MAD, first guess at the structure, which DFT may not use (14 atoms): 12 s on 4 vCPUs (Intel Xeon).", "PBE single point, 2 runs (14 atoms): 6 s (3×3×3 k-mesh, spin-polarised) and 9 s (5×5×5 k-mesh) on 4 vCPUs (AMD EPYC).", "PBE relaxation, 2 runs (14 atoms): 7 s (3×3×3 k-mesh, 5 steps) and 8 s (72 k-points, 2 steps) on 4 vCPUs (AMD EPYC).", "PBE single point with band energies (14 atoms, 72 k-points, bands at 92 k-points): 9 s on 16 vCPUs (AMD EPYC).", "PBE single point with band energies (14 atoms, 72 k-points, bands at 33 k-points): 10 s on 4 vCPUs (AMD EPYC).", "Together these used 5.9 vCPU-minutes."]}}